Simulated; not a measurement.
{"formula": "CsErZnTe3", "space_group": "Cmcm", "property": "an insulator's band gap by Slater's half-occupation idea, a semilocal stand-in for GW", "method": {"name": "the DFT-1/2 method, starting from the crystal as relaxed in r²SCAN+rVV10", "program": "VASP 6.6.1; Quantum ESPRESSO 7.5 for the free atoms' tabulated potentials", "run_in": "PBEsol-1/2", "in_general": "Ferreira, Marques and Teles's method (2008) adds to PBEsol the change in an atom's potential on losing half an electron, cut off to give the widest gap. It is self-consistent, without spin–orbit coupling. Against Tran and Blaha's measured gaps (2017), ours average 0.3 eV too wide for 32 semiconductors (at worst 1.0), and too narrow for five wide-gap oxides (0.5), seven wide-gap halides (1.0), and copper(I) oxide and halides (0.9). Quantum ESPRESSO's atomic code gives that change in the potential, and VASP the levels. Our own scripts trim the change, add it to the PAW data, choose the shells and radii, and find the band edges.", "caveats": ["Its base functional and its rule for d shells were kept here partly because the alternatives overshot measured gaps further, and this crystal may have been among those compared.", "Our PAW files hold the 4f electrons of Er in the core, as those of a trivalent ion, so its 4f moments and levels are left out unless a method treats that shell by name."]}, "values": {"band_gap_in_PBEsol-1/2_in_eV": 2.52, "excess_of_the_least_direct_gap_over_the_band_gap_in_PBEsol-1/2_in_eV": 0}, "structure": {"cell": {"a": 4.353, "b": 16.746, "c": 11.537}, "sites": [["Cs", "4c", 0, 0.2552, 0.25], ["Er", "4a", 0, 0, 0], ["Zn", "4c", 0, 0.5402, 0.25], ["Te", "4c", 0, 0.942, 0.25], ["Te", "8f", 0, 0.3779, 0.5555]], "relaxed_in": "r²SCAN+rVV10", "starting_structure": "a measured one from the Crystallography Open Database"}, "notes_on_the_results": {"notes": ["Band gap in PBEsol-1/2, by VASP, on the structure that r²SCAN+rVV10 gave: 2.52 eV, direct, at Γ.", "In plain PBEsol, the valence top's projection on the atoms' orbitals is 88% Te p. Half an electron was taken from Te 5p.", "The radius was scanned on a coarser k-mesh, where plain PBEsol gives a gap of 1.27 eV. With Te 5p's potential cut off at 1.81, 2.12 and 2.47 Å, the gap is 2.34, 2.52 and 2.35 eV, so 2.12 Å was taken.", "With the correction, the projection is 87% Te p at the valence top, and 37% Er d and 27% Zn s at the conduction bottom.", "Band gap in r²SCAN+rVV10 itself, by our DFT code in the ground state: 1.71 eV, direct, at Γ."]}, "run_times": {"this_calculation": ["VASP, PBEsol-1/2 ground state and band-edge search, with the coarser runs that choose the correction (12 atoms, 24 k-points): 5.1 min on 16 vCPUs (AMD EPYC)."]}}